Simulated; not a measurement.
{"formula": "HgRhF6", "space_group": "R-3", "property": "refractive index and optical absorption", "method": {"name": "r²SCAN by independent particles, moved to HSE06's gap, without excitons, local fields, phonons or spin–orbit coupling", "program": "dft", "known_error": "We have no test on magnets, and in our tests on 54 other crystals with direct gaps over 1.2 eV, it missed the refractive index measured below the gap by 3% on average."}, "notes": ["Spin–orbit coupling, which is left out, may change the gap and this spectrum.", "The onsets share the error of HSE06's gap. In our one test on a magnet of a 4d or 5d metal HSE06's gap was about 2 eV wider than the measured one, and in 44 magnetic insulators of 3d metals it missed by 0.7 eV on average.", "The remaining notes are on the crystal's structure and ground state.", "The magnetic orders were compared without spin–orbit coupling, which is strong on Rh, and can change which is lowest.", "r²SCAN can choose the wrong magnetic order, or give one to a crystal that really has none."], "caution": "Some of these results are doubtful; see the notes after them.", "structure": {"cell": {"a": 5.146, "c": 14.646}, "sites": [["Hg", "3a", 0, 0, 0], ["Rh", "3b", 0, 0, 0.5], ["F", "18f", 0.0202, 0.3784, 0.0899]], "relaxed_in": "r²SCAN", "starting_structure": "a calculated one from the Materials Project"}, "values": {"refractive_index_at_long_wavelengths": 1.83, "electronic_permittivity": 3.36, "refractive_index_at_589_nm": 1.99, "refractive_index_at_589_nm_by_polarisation": {"across c": 1.92, "along c": 2.12}, "birefringence_at_long_wavelengths": 0.059, "birefringence_at_589_nm": 0.241, "abbe_number": null, "onset_of_direct_absorption_at_1_per_μm_eV": 2.17, "onset_above_band_gap_eV": 0.02, "onset_of_direct_absorption_at_10_per_μm_eV": 4.24, "direct_absorption_at_589_nm_per_μm": 0, "efficiency_of_an_ideal_solar_cell_0.5_μm_thick_by_direct_absorption_percent": 14.3}, "ground_state": {"method": "r²SCAN", "program": "dft", "energy_above_hull_meV_per_atom": 0, "magnetic_order": "antiferromagnetic", "kind_of_order_is_decided_in_this_method": false}, "notes_on_the_results": {"notes": ["Every transition is moved up by 1.78 eV, which makes the least direct gap 2.15 eV, as in HSE06. That is also its band gap.", "The transition across r²SCAN's least direct gap is forbidden or nearly so: its Kane energy 2|p|²/m is under 0.01 eV. No transition at that point up to 3.0 eV higher has a mean Kane energy of 1 eV.", "Some polarisation reaches 1 per μm at 2.16 eV, and at 2.27 eV all of them do, a spread of 0.11 eV. By axis, it is first reached at 2.20 eV across c and 2.16 eV along c.", "Up to 9 eV, the mean ε₂, smoothed, has 5 peaks, of which the lowest in energy and the most prominent are 0.77 at 2.3 eV, 3.5 at 5.0 eV, 4.7 at 7.8 eV and 4.7 at 8.3 eV.", "The mean index doesn't rise from 656 nm to 486, where it is 1.91 and 1.82, so it has no Abbe number.", "Sunlight (AM1.5G) offers 11.5 mA/cm² above the band gap of 2.15 eV, of which a film 500 nm thick on a mirror, with no reflection at its front, absorbs 8.4. With only the radiative loss of a perfect absorber with that gap, a film's efficiency would be 14.3%. That is as uncertain as the absorption near the edge.", "The shift exceeds the gap that it corrects, so the strength of the absorption near the edge is uncertain. Where that absorption is strong, the index is uncertain too, even at long wavelengths. In a magnet one shift for all transitions is crude, and those within an ion's own shell, which colour many such crystals, are missing. If p, d or f levels of Hg form a band edge, spin–orbit coupling mixes them, which can brighten a weak or forbidden transition, though not one that parity forbids, and can shrink the spread between polarisations.", "The order of its spins splits polarisations that the given structure makes alike, so the spread of the onsets is unsure, and the birefringence may owe something to that order.", "The remaining notes are on the crystal's structure and ground state.", "The magnetic order is undecided, since the lowest states are too close to rank with confidence.", "The gap depends on the order: in r²SCAN and on the same k-points, another state, with a net moment of 1.0 μB per formula unit, has a gap that is 0.10 eV narrower.", "Without a U, the gap in r²SCAN of a compound with moments on an open d shell can be several times too narrow."]}, "run_times": {"this_property": ["HSE06 single point with band energies (16 atoms, 32 k-points, bands at 3 k-points, spin-polarised): 46 s on 16 vCPUs (AMD EPYC).", "r²SCAN single point with independent-particle optics, 2 runs (16 atoms, 256 k-points, spin-polarised): 46 s (1 k-point for the optics, 29 empty bands) and 56 min (59 empty bands) on 16 vCPUs (AMD EPYC).", "Together these used 15 vCPU-hours."]}}